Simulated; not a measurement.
{"formula": "BaMoO4", "space_group": "I4_1/a", "property": "point defect", "of": {"defect": "Cl on O's site"}, "method": {"name": "HSE06 supercell at one k-point, with the atoms held where r²SCAN left them after a search in PBEsol, and corrected for its size", "program": "VASP 6.6.1, with our DFT code for the band gap and the permittivities, and pydefect 0.10.1 for the correction", "known_error": "Twenty donors' levels were 0.13 eV from measured ones on average, but the eight deeper than 0.1 eV were 0.3 off and the worst 1.2."}, "notes": ["Charges from +1 to −1 were calculated, in a supercell of 60 atoms whose images lie 10.9 Å apart. There, at one mean-value k-point, away from Γ, VASP relaxed eight defect structures with PBEsol, and then, with r²SCAN, the best at each charge that the defect held. A relaxation stops, often at its first step in the second functional, once it is predicted to gain under 4 meV more in the first or 8 meV in the second, and that gain is counted. One that runs out of steps may have up to 50 meV left. The size correction (after Kumagai and Oba) uses a static permittivity of 8.0 to 10.2 by axis.", "Only the nearest neighbours are listed, so longer bonds may be left out.", "In such a compound of Mo, HSE06's gap may be too wide as well as too narrow, and the levels' depths err with it.", "The remaining notes are on the crystal's structure and ground state.", "In a wide-gap oxide of Ti, V, Nb, Ta, Mo or W, the gap in r²SCAN is typically 0 to 15% below the measured edge of absorption, by our tests."], "caution": "The crystal's structure or ground state is in some doubt; see the notes after the results.", "values": {"host_band_gap_eV": 5.58, "stable_charges": [1, 0], "transition_levels": [{"charges": "+1/0", "above_valence_band_eV": 3.56, "below_conduction_band_eV": 2.02}]}, "structure": {"origin_choice": 2, "cell": {"a": 5.616, "c": 12.758}, "sites": [["Ba", "4a", 0, 0.25, 0.125], ["Mo", "4b", 0, 0.25, 0.625], ["O", "16f", 0.1208, 0.0177, 0.7025]], "relaxed_in": "r²SCAN", "starting_structure": "a measured one from the Crystallography Open Database"}, "ground_state": {"method": "r²SCAN", "program": "our DFT code", "energy_above_hull_meV_per_atom": 0, "magnetic_order": "none"}, "notes_on_the_results": {"notes": ["VASP then ran HSE06 on three of the defect's structures and on the perfect cell, with the atoms held. Those are the states that were stable in r²SCAN or might become so, and the hybrid hasn't tested any other charge. The valence-band top is the perfect cell's highest level, moved by r²SCAN's step from its k-point to the true top, and the gap of 5.6 eV is HSE06's by our DFT code.", "As the Fermi level rises through the gap, the defect's charge goes from +1 to 0. (+1/0) lies 3.56 eV above the valence-band top and 2.02 eV below the conduction-band bottom. No negative state was found to be stable in the gap (though the crossing (0/−1) lies only 0.35 eV inside the conduction band).", "Counting from the valence-band top, the study from r²SCAN's energies, in the same gap, has (+1/0) at 3.64 eV.", "At a charge of +1, it has 1 Mo at 2.41 Å, 1 O at 2.92 Å and 2 Ba at 3.06 Å, where O had 1 Mo at 1.77 Å, 2 Ba at 2.75 to 2.79 Å and 1 O at 2.87 Å, and one Mo atom has moved 0.9 Å away from the defect's site. At a charge of 0, with one unpaired electron and 77% of the atoms' spin on one Mo, it has 1 Mo at 2.41 Å and 2 Ba at 3.06 Å, where O had 1 Mo at 1.77 Å and 2 Ba at 2.75 to 2.79 Å, and one Mo atom has moved 0.9 Å away from the defect's site.", "The remaining notes are on the crystal's structure and ground state.", "Learned potentials relaxed some other structures of this formula and put them higher, and DFT didn't calculate them, so one may still be lower."]}, "run_times": {"this_property": ["Our DFT code, r²SCAN single point (12 atoms, 4×4×4 k-mesh): 4 s on 4 vCPUs (AMD EPYC).", "Our DFT code, HSE06 single point with band energies (12 atoms, 32 k-points, bands at 1 k-point): 16 s on 16 vCPUs (AMD EPYC).", "Our DFT code, r²SCAN single point with band energies (12 atoms, 5×5×5 k-mesh, bands at 4 k-points): 7 s on 4 vCPUs (Intel Xeon).", "Our DFT code, r²SCAN DFPT Γ-point phonons, permittivity and Born charges with their ground state (12 atoms, 4×4×4 k-mesh, 4×4×4 k-mesh for the density and further k-points of its own for the field's response): 12 s on 16 vCPUs (AMD EPYC).", "pydefect, finite-size charge corrections, 9 runs: 1 to 3 s each on 4 vCPUs, summing to 19 s.", "Its runs, timed or not, include those on the perfect crystal, and the semilocal search for the defect's structures."]}}